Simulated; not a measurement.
{"formula": "SrCr5Se8", "space_group": "Cm", "property": "magnetic ground state among collinear orders", "method": {"name": "r²SCAN", "program": "dft", "known_error": "On metals of V to Ni other than oxides and halides in our tests, it told rightly whether a magnet has a net moment or is an antiferromagnet in 82 of 96, made strong magnets' net moments 14% too large on average, and gave moments to 13 of 22 that have no magnetic order. Its competing phases and elements may have used any of our builds. Put on one zero, their energies agreed within 0.13 meV per atom in nine of ten, but about one magnetic run in fifty ended in another state."}, "notes": ["The moments are spins alone, and a site's is that within a sphere whose radius is about 0.4 of its atom's shortest bond.", "A label such as Cr1 counts that element's sites, in the structure's order.", "The polarisation is averaged over about 0.1 eV.", "Without a U, r²SCAN can turn an insulating sulfide or selenide with moments into a metal, as r²SCAN did GaV₄S₈ in our tests, though most such metals had no gap in HSE06 either.", "r²SCAN can give a metal moments that are too large, or that the real one lacks, and can choose the wrong order.", "r²SCAN's large moments on Cr made several metals' volumes over 5% too large in our tests."], "caution": "Some of these results are doubtful; see the notes after them.", "values": {"magnetic_order": "ferromagnetic", "kind_of_order_is_decided_in_this_method": true, "net_moment_μB_per_formula_unit": 16.0, "magnetisation_T": 0.61, "site_moments_μB": {"Cr1": 3.28, "Cr2": 3.04, "Cr3": 2.98, "Cr4": 3.0, "Cr5": 3.13, "Se1": -0.09, "Se2": -0.13, "Se3": -0.16, "Se4": -0.11, "Se5": -0.1, "Se6": -0.1, "Se7": -0.14, "Se8": -0.12}, "spin_polarisation_at_fermi_level_percent": 100, "whole_band_gap_of_the_insulating_spin_eV": 1.38, "list_of_orders": [{"order": "parallel spins", "energy_meV_per_magnetic_atom": 0}, {"order": "spins opposed in none of the Cr1–Cr2 pairs at 3.12 Å, none of the Cr4–Cr5 pairs at 3.15 Å, all of the Cr2–Cr4 pairs at 3.54 Å, none of the Cr3–Cr5 pairs at 3.61 Å, none of the Cr1–Cr3 pairs at 3.64 Å, none of the Cr3–Cr4 pairs at 4.52 Å, none of the Cr2–Cr3 pairs at 4.58 Å and none of the Cr1–Cr2 pairs at 4.87 Å", "energy_meV_per_magnetic_atom": 11.6}, {"order": "spins opposed in none of the Cr1–Cr2 pairs at 3.12 Å, none of the Cr4–Cr5 pairs at 3.15 Å, none of the Cr2–Cr4 pairs at 3.54 Å, all of the Cr3–Cr5 pairs at 3.61 Å, none of the Cr1–Cr3 pairs at 3.64 Å, all of the Cr3–Cr4 pairs at 4.52 Å, none of the Cr2–Cr3 pairs at 4.58 Å and none of the Cr1–Cr2 pairs at 4.87 Å", "energy_meV_per_magnetic_atom": 12.7}, {"order": "spins opposed in all of the Cr1–Cr2 pairs at 3.12 Å, none of the Cr4–Cr5 pairs at 3.15 Å, all of the Cr2–Cr4 pairs at 3.54 Å, none of the Cr3–Cr5 pairs at 3.61 Å, none of the Cr1–Cr3 pairs at 3.64 Å, none of the Cr3–Cr4 pairs at 4.52 Å, all of the Cr2–Cr3 pairs at 4.58 Å and all of the Cr1–Cr2 pairs at 4.87 Å", "energy_meV_per_magnetic_atom": 26}]}, "structure": {"cell": {"a": 19.244, "b": 3.746, "c": 8.815, "beta": 107.01}, "sites": [["Sr", "2a", 0, 0, 0], ["Cr", "2a", 0.1212, 0, 0.4781], ["Cr", "2a", 0.1715, 0, 0.8477], ["Cr", "2a", 0.4653, 0, 0.5169], ["Cr", "2a", 0.7628, 0, 0.1884], ["Cr", "2a", 0.812, 0, 0.5618], ["Se", "2a", 0.0411, 0, 0.669], ["Se", "2a", 0.2324, 0, 0.3736], ["Se", "2a", 0.2958, 0, 0.0332], ["Se", "2a", 0.3917, 0, 0.7228], ["Se", "2a", 0.5402, 0, 0.3154], ["Se", "2a", 0.635, 0, 0.0078], ["Se", "2a", 0.7014, 0, 0.6714], ["Se", "2a", 0.8884, 0, 0.373]], "relaxed_in": "r²SCAN", "starting_structure": "a calculated one from the Alexandria database"}, "ground_state": {"method": "r²SCAN", "program": "dft", "energy_above_hull_meV_per_atom": 46}, "notes_on_the_results": {"notes": ["By their coarse meshes of k-points, the list's energies can be several meV off.", "This is the lowest state found from 43 collinear starts. The list's distances and energies, per Cr, are from rougher runs with fewer k-points, on the structure relaxed from parallel spins. With the two compared states relaxed and with the full k-points, the best other state lies 7.5 meV per Cr higher. The list leaves out further states, from +14.9 up.", "The ground state's Fermi level lies about 0.2 eV above a gap of about 0.3 eV, with 1 electron between them for every 14 atoms. It is a half-metal, with its gap in the minority spin."]}}